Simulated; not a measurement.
{"formula": "Sm3MnGaS7", "space_group": "P6_3", "property": "Bader charges", "method": {"name": "r²SCAN, with Bader's analysis of the density", "program": "our DFT code", "known_error": "In our tests on ten compounds of lanthanides with 4f in the core, our DFT code's charge on the lanthanide was 0.03 to 0.08 e higher than VASP's, and no other element's differed by more."}, "notes": ["Sites are numbered by element in the order of the structure's list, and are given only where an element's atoms differ by 0.05 e or more.", "A Bader charge is not an oxidation state: in a salt it's usually smaller, and in an alloy it also counts how the atoms share the space.", "Our own script averages the atoms' charges, and gives any maximum of the density on a bond between two like atoms of a non-metal or metalloid to those atoms.", "The remaining notes are on the crystal's structure and ground state.", "Sm is calculated as trivalent, with its 4f electrons held in the core, so their moment and levels are left out. Its PAW file is pslibrary's, regenerated with an added f projector that was set by agreement with VASP.", "Sm's empty 4f level may really lie below the conduction band, and narrow the gap.", "r²SCAN can choose the wrong magnetic order, or give one to a crystal that really has none."], "caution": "The crystal's structure or ground state is in some doubt; see the notes after the results.", "structure": {"cell": {"a": 9.863, "c": 6.159}, "sites": [["Sm", "6c", 0.1511, 0.3781, 0], ["Mn", "2a", 0, 0, 0.31], ["Ga", "2b", "1/3", "2/3", 0.4223], ["S", "2b", "1/3", "2/3", 0.7868], ["S", "6c", 0.1, 0.2398, 0.5751], ["S", "6c", 0.0928, 0.5728, 0.2692]], "relaxed_in": "r²SCAN", "starting_structure": "a calculated one from the Materials Project"}, "values": {"mean_charges_e": {"Sm": 1.98, "Mn": 1.21, "Ga": 1.32, "S": -1.21}, "charges_of_unlike_sites_e": {"S1": -1.16, "S2": -1.29, "S3": -1.14}, "mean_basin_volumes_Å3": {"Sm": 17.7, "Mn": 10.8, "Ga": 11.6, "S": 26.3}}, "ground_state": {"method": "r²SCAN", "program": "our DFT code", "energy_above_hull_meV_per_atom": 0, "magnetic_order_without_4f_moments": "antiferromagnetic"}, "notes_on_the_results": {"notes": ["The remaining notes are on the crystal's structure and ground state.", "Without a U, the gap in r²SCAN of a compound with moments on an open d shell can be several times too narrow."]}, "run_times": {"this_property": ["Our DFT code, r²SCAN single point with Bader charges (24 atoms, 96 k-points, spin-polarised): 55 s on 16 vCPUs (AMD EPYC)."]}}